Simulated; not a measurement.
{"formula": "Ba4YNp3O12", "space_group": "C2/m", "property": "orbital make-up of the electronic states", "method": {"name": "r²SCAN+U (U = 1 eV on Np), with Löwdin's projections of the states", "program": "dft", "known_error": "We haven't tested it with a U on an f shell, and without a U another choice of orbitals often changes a share by 10 to 60% of itself, and typically moves a centre by 0.1 eV, or by 0.3 for an early metal's d and 0.7 for a metal's p."}, "notes": ["The DFT code projects the states on free atoms' orbitals, made orthogonal by Löwdin's method, and our own script averages over energy, so counts and shares are approximate.", "A shell's centre is the mean energy of the middle 80% of its filled states, over all its element's atoms, and its marks are the means around their 10% and 90% points. Its count includes its share of the bonds, so a formally empty shell has one too.", "What a shell has below the lowest energy that is counted, as in the 2s bands of N, O and F, is left out, so its count can be short.", "Energies are from the valence-band top, and states are counted down to −12 eV, or −17 for Ba 5p. A shell may have gaps between its marks, so its centre is a mean and needn't be a level. Weight in a distant band can pull a mark far out, and the centre too.", "The U lowers the filled states of the shell that it acts on and raises the empty ones, so these figures depend on its size.", "In reality the 5f states of Np are much changed by spin–orbit coupling and by correlation, which are left out, so their figures are only a rough guide.", "The shares of the highest filled and the lowest empty state are means over any states that are degenerate with them. Those within 0.3 eV can differ, since a flatter band nearby can outweigh that state.", "The rest of the states lies in shells that aren't named, such as most elements' outer s, or in no orbital, as between the atoms. Most metals' empty p shells aren't projected on, so their neighbours' counts and shares take in part of that weight.", "The empty d shell of Ba is projected on for the shares, and not for the counts.", "The d shells of Ba, Y and Np are wide enough to take in part of the neighbours' states, so their weight in the filled states can be too high.", "These states are calculated without spin–orbit coupling, which would split Ba 5p.", "The remaining notes are on the crystal's structure and ground state.", "The ground state's moments on neptunium are the spins alone, without the orbital moments that spin–orbit coupling brings. The real moments on neptunium, and their order, may be quite different, or they may vanish.", "With spin–orbit coupling a gap in r²SCAN+U is usually too narrow, so it needn't be nearer the real one than the gap without.", "r²SCAN+U can choose the wrong magnetic order, or give one to a crystal that really has none.", "With a U, an order of the f orbitals can distort a crystal far more than it really does."], "caution": "The crystal's structure or ground state is in some doubt; see the notes after the results.", "values": {"filled_shells": {"Ba 5p": {"electrons_per_atom": 5.9, "centre_eV": -12.68, "lower_mark_eV": -13.0, "upper_mark_eV": -12.1}, "Y 4d": {"electrons_per_atom": 1.2, "centre_eV": -3.58, "lower_mark_eV": -4.6, "upper_mark_eV": -2.4}, "Np 6d": {"electrons_per_atom": 1.5, "centre_eV": -4.15, "lower_mark_eV": -4.9, "upper_mark_eV": -3.1}, "Np 5f": {"electrons_per_atom": 3.7, "centre_eV": -1.34, "lower_mark_eV": -3.6, "upper_mark_eV": -0.1}, "O 2p": {"electrons_per_atom": 4.9, "centre_eV": -3.24, "lower_mark_eV": -4.5, "upper_mark_eV": -2.1}}, "shares_within_0.3_eV_of_the_valence_band_top_percent": {"Np 5f": 83, "O 2p": 13, "Ba 5d": 1, "Np 6d": 1, "the rest": 1}, "shares_within_0.3_eV_of_the_conduction_band_bottom_percent": {"Np 5f": 82, "O 2p": 11, "Ba 5d": 2, "Np 6d": 1, "Y 4d": 1, "the rest": 3}, "shares_of_the_highest_filled_state_percent": {"Np 5f": 78, "O 2p": 20, "Ba 5d": 1, "Np 6d": 1, "the rest": 1}, "shares_of_the_lowest_empty_state_percent": {"Np 5f": 79, "O 2p": 12, "Np 6d": 2, "Ba 5d": 2, "Y 4d": 2, "the rest": 3}}, "structure": {"cell": {"a": 8.696, "b": 12.462, "c": 7.591, "beta": 124.82}, "sites": [["Ba", "2a", 0, 0, 0], ["Ba", "2b", 0, 0.5, 0], ["Ba", "4f", 0.25, 0.25, 0.5], ["Y", "2c", 0, 0, 0.5], ["Np", "2d", 0, 0.5, 0.5], ["Np", "4e", 0.25, 0.25, 0], ["O", "4g", 0, 0.2148, 0], ["O", "4i", 0.2289, 0, 0.434], ["O", "8j", 0.0848, 0.3775, 0.7418], ["O", "8j", 0.1611, 0.1279, 0.7496]], "relaxed_in": "r²SCAN+U (U = 1 eV on Np)", "starting_structure": "a calculated one from the Alexandria database"}, "ground_state": {"method": "r²SCAN+U", "program": "dft", "energy_above_hull_meV_per_atom": 22, "magnetic_order": "antiferromagnetic"}, "notes_on_the_results": {"notes": ["The highest energy at which Ba 5p holds most of the states is −12.33 eV, and the next band begins 7.00 eV above that.", "The remaining notes are on the crystal's structure and ground state.", "The crystal's relaxation began in space group Im-3m with 20 atoms in the primitive cell, and didn't keep that symmetry.", "The electrons with a U may settle in several states, and this is the lowest that a search found in this cell.", "The ground state's band edges weren't searched for again with spin–orbit coupling, so its gap with that may be too wide."]}, "run_times": {"this_property": ["r²SCAN+U single point with density of states, 2 runs (40 atoms, 3×3×3 k-mesh, 7×7×7 k-mesh for the density of states, spin-polarised): 4.0 to 5.3 min each on 16 vCPUs (Intel Xeon).", "Of these, the runs added for the analysis of the shells (methods run: r²SCAN+U) used 85 vCPU-minutes.", "Of these, the runs added for the analysis of the band edges (methods run: r²SCAN+U) used 63 vCPU-minutes.", "A calculation may also rest on runs that weren't added for it."]}}